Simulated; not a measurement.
{"material": "amorphous Si₀.₉Hf₀.₁O₂ on Si", "family": "amorphous insulators on silicon, germanium and other cubic channels", "design": {"channel": "Si", "host": "Si", "guest": "Hf", "share": 0.1, "nitrogen": 0}, "what": "one periodic stack of amorphous Si₀.₉Hf₀.₁O₂ and Si(001), with two interfaces", "formula": "Hf4O100Si126", "method": "A stack is periodic, with two abrupt interfaces on Si(001), and has no native oxide, interlayer, hydrogen or fixed charge. The insulator has just enough extra anions to take the electrons of the faces' cut bonds. The insulator was melted and quenched between the faces by the learned potential PET-MAD, with every mass set to 25 u, under restraints that keep the channel whole, its back bonds free of anions, the anions apart and the film unpolarised. Then r²SCAN relaxed it for up to about eight steps at one k-point, with the channel's inner planes held, and lined up the two sides by the potentials at their atoms. The insulator's edges are medians over 6 cells of the glass alone, which PET-MAD quenched and r²SCAN relaxed. They are from PBE0 with 1/ε∞ of exact exchange, in one snapshot of PET-MAD's zero-point and 300 K vibrations. The channel's edges are HSE06's at r²SCAN's lattice, with the valence edge raised as spin–orbit coupling raises r²SCAN's. The code is our DFT code, but for the channel's lattice and spin–orbit shift and the glass's ε∞, which are VASP's.", "check_against_measurements": {"summary": "This method failed its check, against internal photoemission from one group on 12 channels and photoemission from seven groups on silicon. Between channels, a change in the insulator's conduction edge over the channel's valence edge was 0.68 eV off (root mean square), where 0.5 was allowed and predicting no change gives 0.70. A change of insulator was 0.69 eV off for electrons, against 0.64, and 0.87 for holes, against 0.92. Without silica, both were about twice as far off as predicting no change. Against internal photoemission, the conduction edges of insulators other than silica lay 0.5 eV too low on silicon, on average, and 0.5 eV too high on germanium. Barriers for holes were 0.7 eV too high on average, and Al₂O₃'s and HfO₂'s on silicon 0.9 to 2.3 eV too high. Nine of the alloy channels weren't compared, SiGe among them. The channel's gap, which the barrier for electrons subtracts, is unchecked, as are the density, the permittivity and the bonds.", "properties": {}}, "caveats": ["The potential feels no long-range field, and it sets where the ions near the interface end up, and so the interface's dipole. Melting eight pairs again in r²SCAN moved their mean barriers by up to 0.7 eV, and the standard errors leave that out.", "A stack has a gap if r²SCAN gives it over 0.3 eV at its one k-point. The others are averaged in, and the mean is unsound if they are the majority.", "By our own rule, a cell is partly crystallised if its cations' strongest Bragg peak is over half a perfect crystal's. Glassy ones have 0.15 to 0.4 of it, and some lie between.", "The hybrid's gaps of these glasses can miss those of real films by about 2 eV either way. Silica's is 9.9 eV against a measured 8.9 (Afanas'ev and Stesmans, 2000)."], "against_photoemission": "This very pair wasn't compared. In the check's SiO₂ on Si, the insulator's conduction edge over the channel's valence edge is 0.11 eV below the median of 3 series of measurements (whose values span 0.2 eV), and the barrier for holes is 1.13 eV above the median of 5 series of measurements (whose values span 0.5 eV). This design may miss by another amount.", "this_stack": {"electron_barrier_ev": 2.671, "hole_barrier_ev": 5.344, "r2scan_gap_at_one_k_point_ev": 0.7}, "mean_of_all_stacks": {"electron_barrier_ev": 2.596, "hole_barrier_ev": 5.419, "percent_with_a_gap": 80.0}, "partly_crystallised": false, "strongest_bragg_peak_of_the_cations": 0.277, "mean_atom_of_the_channel_faces": {"bonds_to_insulator_anions": 2.0, "bonds_to_insulator_cations": 0.0, "bonds_along_the_face": 0.0, "share_with_under_four_bonds": 0.062}, "largest_force_left_ev_angstrom": 0.056, "quench_ps": 13.8, "structure_from_learned_potential": {"lattice_angstrom": [[10.88, 0.0, 0.0], [0.0, 10.88, 0.0], [0.0, 0.0, 31.809]], "sites_fractional": [["Si", 0.9679, 0.9795, 0.4255], ["Si", 0.2663, 0.2717, 0.4308], ["Si", 0.9943, 0.5318, 0.4272], ["Si", 0.2193, 0.7184, 0.4278], ["Si", 0.5236, 0.0429, 0.443], ["Si", 0.7398, 0.2349, 0.4235], ["Si", 0.4711, 0.4819, 0.4241], ["Si", 0.761, 0.779, 0.4216], ["Si", 0.1122, 0.3757, 0.3897], ["Si", 0.3752, 0.1249, 0.3916], ["Si", 0.1234, 0.8748, 0.3874], ["Si", 0.3658, 0.6247, 0.3835], ["Si", 0.6243, 0.3784, 0.3849], ["Si", 0.8713, 0.1211, 0.3811], ["Si", 0.6103, 0.8915, 0.3886], ["Si", 0.868, 0.6351, 0.3807], ["Si", 0.0005, 0.2502, 0.3427], ["Si", 0.2524, 0.0002, 0.3455], ["Si", 0.0028, 0.7543, 0.3411], ["Si", 0.242, 0.4945, 0.3427], ["Si", 0.4983, 0.2472, 0.3439], ["Si", 0.7421, 0.9973, 0.3413], ["Si", 0.4974, 0.7536, 0.3442], ["Si", 0.7481, 0.5002, 0.3415], ["Si", 0.125, 0.125, 0.2993], ["Si", 0.375, 0.375, 0.2993], ["Si", 0.125, 0.625, 0.2993], ["Si", 0.375, 0.875, 0.2993], ["Si", 0.625, 0.125, 0.2993], ["Si", 0.875, 0.375, 0.2993], ["Si", 0.625, 0.625, 0.2993], ["Si", 0.875, 0.875, 0.2993], ["Si", 0.0, 0.0, 0.2565], ["Si", 0.25, 0.25, 0.2565], ["Si", 0.0, 0.5, 0.2565], ["Si", 0.25, 0.75, 0.2565], ["Si", 0.5, 0.0, 0.2565], ["Si", 0.75, 0.25, 0.2565], ["Si", 0.5, 0.5, 0.2565], ["Si", 0.75, 0.75, 0.2565], ["Si", 0.125, 0.375, 0.2138], ["Si", 0.375, 0.125, 0.2138], ["Si", 0.125, 0.875, 0.2138], ["Si", 0.375, 0.625, 0.2138], ["Si", 0.625, 0.375, 0.2138], ["Si", 0.875, 0.125, 0.2138], ["Si", 0.625, 0.875, 0.2138], ["Si", 0.875, 0.625, 0.2138], ["Si", 0.0, 0.25, 0.171], ["Si", 0.25, 0.0, 0.171], ["Si", 0.0, 0.75, 0.171], ["Si", 0.25, 0.5, 0.171], ["Si", 0.5, 0.25, 0.171], ["Si", 0.75, 0.0, 0.171], ["Si", 0.5, 0.75, 0.171], ["Si", 0.75, 0.5, 0.171], ["Si", 0.125, 0.125, 0.1283], ["Si", 0.375, 0.375, 0.1283], ["Si", 0.125, 0.625, 0.1283], ["Si", 0.375, 0.875, 0.1283], ["Si", 0.625, 0.125, 0.1283], ["Si", 0.875, 0.375, 0.1283], ["Si", 0.625, 0.625, 0.1283], ["Si", 0.875, 0.875, 0.1283], ["Si", 0.0042, 0.9956, 0.0853], ["Si", 0.2477, 0.251, 0.0867], ["Si", 0.0114, 0.4866, 0.0868], ["Si", 0.2502, 0.7525, 0.0843], ["Si", 0.5121, 0.9937, 0.0849], ["Si", 0.7471, 0.2523, 0.0875], ["Si", 0.502, 0.5031, 0.0846], ["Si", 0.7494, 0.7516, 0.084], ["Si", 0.1368, 0.3724, 0.0387], ["Si", 0.3828, 0.129, 0.0496], ["Si", 0.1286, 0.8786, 0.0385], ["Si", 0.3765, 0.6266, 0.0418], ["Si", 0.6262, 0.3736, 0.0423], ["Si", 0.875, 0.1285, 0.0489], ["Si", 0.6375, 0.8769, 0.0357], ["Si", 0.8885, 0.6212, 0.049], ["Si", 0.9887, 0.2516, 0.0037], ["Si", 0.2863, 0.9982, 0.0026], ["Si", 0.0342, 0.7068, 0.004], ["Si", 0.2616, 0.5041, 0.9943], ["Si", 0.4682, 0.277, 0.0048], ["Si", 0.7754, 0.0149, 0.9977], ["Si", 0.4764, 0.7724, 0.9994], ["Si", 0.7974, 0.4633, 0.013], ["O", 0.4641, 0.7508, 0.6819], ["O", 0.4539, 0.2683, 0.6019], ["O", 0.6296, 0.5818, 0.5377], ["O", 0.2818, 0.0765, 0.9587], ["O", 0.0026, 0.0426, 0.4704], ["O", 0.6721, 0.5009, 0.9025], ["O", 0.8345, 0.4153, 0.8461], ["O", 0.8888, 0.364, 0.9909], ["O", 0.886, 0.9885, 0.7952], ["O", 0.9822, 0.736, 0.5983], ["O", 0.7958, 0.2911, 0.9127], ["Si", 0.146, 0.2659, 0.5158], ["Si", 0.3957, 0.1348, 0.6147], ["O", 0.3462, 0.5774, 0.6367], ["O", 0.9368, 0.7193, 0.8112], ["Si", 0.2667, 0.4909, 0.6661], ["O", 0.0654, 0.9318, 0.7454], ["Si", 0.9524, 0.032, 0.7522], ["O", 0.3729, 0.0602, 0.7493], ["O", 0.5082, 0.3701, 0.527], ["O", 0.7224, 0.1015, 0.9591], ["O", 0.6215, 0.5064, 0.8231], ["O", 0.3281, 0.4812, 0.7914], ["O", 0.1143, 0.8895, 0.8526], ["O", 0.0258, 0.2629, 0.6156], ["Si", 0.7667, 0.1435, 0.9119], ["O", 0.2869, 0.2814, 0.9167], ["Si", 0.97, 0.6011, 0.7839], ["O", 0.7977, 0.4105, 0.6503], ["O", 0.8696, 0.8723, 0.4383], ["O", 0.3373, 0.4599, 0.7082], ["O", 0.3707, 0.377, 0.4365], ["Si", 0.9873, 0.0263, 0.9428], ["Si", 0.5587, 0.5287, 0.8698], ["O", 0.5398, 0.8946, 0.8961], ["O", 0.1896, 0.9524, 0.5118], ["O", 0.852, 0.0439, 0.7132], ["O", 0.2275, 0.2162, 0.7169], ["O", 0.3737, 0.3883, 0.9991], ["O", 0.6629, 0.934, 0.5449], ["Si", 0.9001, 0.3723, 0.4923], ["Si", 0.4724, 0.6543, 0.6437], ["O", 0.9038, 0.5043, 0.468], ["O", 0.0466, 0.3455, 0.4911], ["O", 0.093, 0.7003, 0.9033], ["O", 0.0771, 0.7392, 0.5201], ["O", 0.5763, 0.5471, 0.6521], ["O", 0.3913, 0.5719, 0.5434], ["O", 0.2753, 0.7594, 0.4732], ["Si", 0.8073, 0.1626, 0.6844], ["O", 0.7647, 0.612, 0.6081], ["Si", 0.5589, 0.0357, 0.5422], ["Si", 0.5104, 0.5174, 0.5185], ["O", 0.4491, 0.4363, 0.8836], ["O", 0.5008, 0.6664, 0.8728], ["O", 0.4949, 0.7237, 0.9513], ["Si", 0.3689, 0.1667, 0.9309], ["O", 0.49, 0.7279, 0.6007], ["O", 0.2309, 0.9907, 0.6878], ["Hf", 0.8475, 0.2926, 0.5985], ["O", 0.8403, 0.5289, 0.7758], ["O", 0.9001, 0.9538, 0.9766], ["Si", 0.1204, 0.2667, 0.749], ["Si", 0.1734, 0.8813, 0.7149], ["O", 0.515, 0.3682, 0.7486], ["O", 0.4962, 0.0342, 0.4939], ["O", 0.1737, 0.3028, 0.7952], ["Si", 0.9476, 0.6784, 0.9156], ["Si", 0.5343, 0.0233, 0.8707], ["O", 0.0719, 0.3905, 0.7264], ["O", 0.4986, 0.9932, 0.8226], ["O", 0.5101, 0.5397, 0.4686], ["O", 0.2053, 0.3722, 0.6425], ["O", 0.2772, 0.7774, 0.5602], ["Si", 0.4169, 0.4829, 0.7508], ["Si", 0.4966, 0.0112, 0.7722], ["O", 0.0226, 0.6574, 0.7407], ["Si", 0.1991, 0.4395, 0.8134], ["O", 0.9712, 0.9369, 0.5482], ["O", 0.1994, 0.3348, 0.5575], ["Hf", 0.9977, 0.4015, 0.6687], ["O", 0.1431, 0.6124, 0.9936], ["O", 0.9235, 0.2529, 0.6888], ["Si", 0.1713, 0.2764, 0.6034], ["Si", 0.9664, 0.7867, 0.55], ["O", 0.0758, 0.1503, 0.5377], ["Si", 0.1615, 0.8327, 0.8968], ["O", 0.869, 0.7805, 0.8899], ["O", 0.0799, 0.5248, 0.805], ["O", 0.381, 0.8862, 0.9933], ["O", 0.688, 0.7287, 0.4615], ["O", 0.6237, 0.1731, 0.5512], ["O", 0.2785, 0.5095, 0.9418], ["Si", 0.315, 0.1022, 0.7045], ["Si", 0.9125, 0.6162, 0.6155], ["O", 0.8968, 0.0642, 0.9025], ["Si", 0.3092, 0.4223, 0.9021], ["O", 0.1043, 0.7974, 0.6799], ["O", 0.5893, 0.1261, 0.7659], ["O", 0.5153, 0.8722, 0.7526], ["O", 0.0197, 0.1625, 0.7593], ["Si", 0.0568, 0.0167, 0.5169], ["O", 0.9391, 0.7162, 0.9648], ["O", 0.4853, 0.7851, 0.5214], ["O", 0.1379, 0.561, 0.6754], ["O", 0.2473, 0.1504, 0.6092], ["O", 0.6646, 0.0978, 0.878], ["O", 0.8192, 0.2826, 0.4632], ["Si", 0.4113, 0.7158, 0.5569], ["Hf", 0.9384, 0.8718, 0.8398], ["Si", 0.6924, 0.4944, 0.627], ["O", 0.4872, 0.2106, 0.9591], ["O", 0.4538, 0.0361, 0.5813], ["O", 0.2418, 0.2257, 0.4797], ["O", 0.9237, 0.6223, 0.6682], ["O", 0.1102, 0.6202, 0.4394], ["O", 0.7866, 0.1513, 0.6334], ["O", 0.6848, 0.2307, 0.7036], ["Si", 0.6237, 0.2622, 0.7488], ["O", 0.9736, 0.4841, 0.606], ["Si", 0.4315, 0.7632, 0.7317], ["O", 0.9058, 0.5322, 0.9131], ["Si", 0.7512, 0.4456, 0.8054], ["O", 0.2845, 0.8, 0.7369], ["O", 0.8433, 0.7295, 0.5342], ["Si", 0.5574, 0.2974, 0.567], ["Si", 0.0469, 0.6688, 0.6921], ["Si", 0.4562, 0.7739, 0.9048], ["O", 0.3094, 0.8117, 0.9014], ["O", 0.0992, 0.9344, 0.9305], ["Si", 0.2094, 0.8054, 0.516], ["O", 0.6369, 0.1405, 0.4417], ["O", 0.724, 0.3195, 0.7808], ["O", 0.4219, 0.1016, 0.8896], ["O", 0.8537, 0.3467, 0.5394], ["Hf", 0.6689, 0.7569, 0.5214], ["O", 0.6597, 0.3817, 0.593], ["O", 0.2164, 0.4457, 0.8635], ["O", 0.4649, 0.6262, 0.7501], ["O", 0.4135, 0.1222, 0.666], ["Si", 0.8046, 0.4338, 0.8952], ["O", 0.0266, 0.1583, 0.9645]]}, "structure_after_r2scan": {"lattice_angstrom": [[10.88, 0.0, 0.0], [0.0, 10.88, 0.0], [0.0, 0.0, 31.809]], "sites_fractional": [["Si", 0.9689, 0.9782, 0.4233], ["Si", 0.2686, 0.2751, 0.4273], ["Si", 0.9958, 0.5326, 0.4263], ["Si", 0.2193, 0.7185, 0.4261], ["Si", 0.5262, 0.0439, 0.4395], ["Si", 0.7423, 0.2351, 0.4228], ["Si", 0.4732, 0.4837, 0.4226], ["Si", 0.7623, 0.7795, 0.4198], ["Si", 0.1112, 0.3771, 0.3888], ["Si", 0.3766, 0.1256, 0.3902], ["Si", 0.1239, 0.8746, 0.3862], ["Si", 0.3678, 0.6267, 0.3828], ["Si", 0.6267, 0.3792, 0.3849], ["Si", 0.8724, 0.1221, 0.3804], ["Si", 0.6118, 0.892, 0.3876], ["Si", 0.869, 0.6352, 0.3802], ["Si", 0.0011, 0.2508, 0.3419], ["Si", 0.2531, 0.0005, 0.3445], ["Si", 0.0029, 0.7538, 0.3403], ["Si", 0.2428, 0.4955, 0.3423], ["Si", 0.5003, 0.2485, 0.3433], ["Si", 0.7432, 0.9982, 0.3406], ["Si", 0.4987, 0.7547, 0.3433], ["Si", 0.7492, 0.5004, 0.341], ["Si", 0.125, 0.125, 0.2993], ["Si", 0.375, 0.375, 0.2993], ["Si", 0.125, 0.625, 0.2993], ["Si", 0.375, 0.875, 0.2993], ["Si", 0.625, 0.125, 0.2993], ["Si", 0.875, 0.375, 0.2993], ["Si", 0.625, 0.625, 0.2993], ["Si", 0.875, 0.875, 0.2993], ["Si", 0.0, 0.0, 0.2565], ["Si", 0.25, 0.25, 0.2565], ["Si", 0.0, 0.5, 0.2565], ["Si", 0.25, 0.75, 0.2565], ["Si", 0.5, 0.0, 0.2565], ["Si", 0.75, 0.25, 0.2565], ["Si", 0.5, 0.5, 0.2565], ["Si", 0.75, 0.75, 0.2565], ["Si", 0.125, 0.375, 0.2138], ["Si", 0.375, 0.125, 0.2138], ["Si", 0.125, 0.875, 0.2138], ["Si", 0.375, 0.625, 0.2138], ["Si", 0.625, 0.375, 0.2138], ["Si", 0.875, 0.125, 0.2138], ["Si", 0.625, 0.875, 0.2138], ["Si", 0.875, 0.625, 0.2138], ["Si", 0.0, 0.25, 0.171], ["Si", 0.25, 0.0, 0.171], ["Si", 0.0, 0.75, 0.171], ["Si", 0.25, 0.5, 0.171], ["Si", 0.5, 0.25, 0.171], ["Si", 0.75, 0.0, 0.171], ["Si", 0.5, 0.75, 0.171], ["Si", 0.75, 0.5, 0.171], ["Si", 0.125, 0.125, 0.1283], ["Si", 0.375, 0.375, 0.1283], ["Si", 0.125, 0.625, 0.1283], ["Si", 0.375, 0.875, 0.1283], ["Si", 0.625, 0.125, 0.1283], ["Si", 0.875, 0.375, 0.1283], ["Si", 0.625, 0.625, 0.1283], ["Si", 0.875, 0.875, 0.1283], ["Si", 0.0042, 0.9945, 0.0852], ["Si", 0.2488, 0.2498, 0.0863], ["Si", 0.0118, 0.4841, 0.0863], ["Si", 0.2507, 0.7513, 0.0838], ["Si", 0.5118, 0.9931, 0.0848], ["Si", 0.7482, 0.2516, 0.0875], ["Si", 0.5014, 0.5024, 0.0844], ["Si", 0.75, 0.75, 0.0843], ["Si", 0.1364, 0.3691, 0.0376], ["Si", 0.3811, 0.1253, 0.0488], ["Si", 0.1257, 0.8757, 0.0378], ["Si", 0.3747, 0.6232, 0.0408], ["Si", 0.6227, 0.3694, 0.0417], ["Si", 0.8733, 0.1256, 0.0487], ["Si", 0.6363, 0.8735, 0.0355], ["Si", 0.8877, 0.6201, 0.0486], ["Si", 0.9874, 0.2465, 0.0035], ["Si", 0.2841, 0.9926, 0.0025], ["Si", 0.0336, 0.7031, 0.0032], ["Si", 0.2598, 0.5007, 0.9929], ["Si", 0.4651, 0.2717, 0.0034], ["Si", 0.7736, 0.0103, 0.9982], ["Si", 0.475, 0.7696, 0.9992], ["Si", 0.8, 0.4549, 0.0157], ["O", 0.4756, 0.7344, 0.6806], ["O", 0.4556, 0.2601, 0.5983], ["O", 0.6299, 0.5761, 0.5379], ["O", 0.276, 0.0702, 0.9582], ["O", 0.0095, 0.0423, 0.4676], ["O", 0.6673, 0.4919, 0.9027], ["O", 0.8333, 0.4093, 0.8472], ["O", 0.8875, 0.3598, 0.99], ["O", 0.8901, 0.9748, 0.7933], ["O", 0.9889, 0.7457, 0.5953], ["O", 0.79, 0.2826, 0.9127], ["Si", 0.1519, 0.2705, 0.5123], ["Si", 0.3957, 0.1271, 0.6107], ["O", 0.364, 0.555, 0.6361], ["O", 0.9421, 0.7088, 0.8099], ["Si", 0.2741, 0.4769, 0.6648], ["O", 0.0724, 0.9244, 0.7433], ["Si", 0.9563, 0.0207, 0.7507], ["O", 0.3773, 0.0529, 0.7456], ["O", 0.5079, 0.3653, 0.524], ["O", 0.7171, 0.0927, 0.959], ["O", 0.6191, 0.4959, 0.8233], ["O", 0.3305, 0.4693, 0.7899], ["O", 0.1141, 0.8798, 0.8513], ["O", 0.0266, 0.2606, 0.6079], ["Si", 0.7615, 0.135, 0.9121], ["O", 0.2817, 0.2722, 0.9153], ["Si", 0.969, 0.5894, 0.7824], ["O", 0.8173, 0.3972, 0.6382], ["O", 0.8691, 0.8738, 0.4373], ["O", 0.3419, 0.4403, 0.7072], ["O", 0.3708, 0.3812, 0.4353], ["Si", 0.9841, 0.0215, 0.9425], ["Si", 0.5547, 0.5185, 0.8699], ["O", 0.5354, 0.884, 0.8921], ["O", 0.1972, 0.958, 0.511], ["O", 0.8561, 0.0328, 0.7118], ["O", 0.224, 0.2021, 0.7129], ["O", 0.3745, 0.3855, 0.9964], ["O", 0.6665, 0.93, 0.541], ["Si", 0.9039, 0.373, 0.4914], ["Si", 0.4847, 0.642, 0.641], ["O", 0.9033, 0.5054, 0.467], ["O", 0.0519, 0.3531, 0.4894], ["O", 0.0881, 0.693, 0.9019], ["O", 0.0766, 0.7509, 0.5162], ["O", 0.6011, 0.5461, 0.644], ["O", 0.3919, 0.5689, 0.5417], ["O", 0.2776, 0.7634, 0.4709], ["Si", 0.8143, 0.151, 0.6827], ["O", 0.7925, 0.5994, 0.5987], ["Si", 0.56, 0.0288, 0.5382], ["Si", 0.5108, 0.5136, 0.5171], ["O", 0.4451, 0.4247, 0.8822], ["O", 0.4949, 0.6553, 0.8726], ["O", 0.495, 0.7195, 0.9509], ["Si", 0.364, 0.1583, 0.9302], ["O", 0.4868, 0.7242, 0.5995], ["O", 0.2375, 0.9761, 0.6845], ["Hf", 0.8414, 0.2574, 0.594], ["O", 0.8375, 0.5188, 0.7762], ["O", 0.8983, 0.95, 0.9766], ["Si", 0.1184, 0.2573, 0.7448], ["Si", 0.1778, 0.8698, 0.7125], ["O", 0.5216, 0.3574, 0.7475], ["O", 0.496, 0.0306, 0.4907], ["O", 0.1753, 0.2935, 0.7905], ["Si", 0.9434, 0.6716, 0.9155], ["Si", 0.5296, 0.0165, 0.8694], ["O", 0.0687, 0.379, 0.7213], ["O", 0.498, 0.9942, 0.8201], ["O", 0.5135, 0.5401, 0.4675], ["O", 0.2086, 0.3614, 0.6398], ["O", 0.2768, 0.775, 0.5578], ["Si", 0.4204, 0.4692, 0.7496], ["Si", 0.4991, 0.003, 0.7695], ["O", 0.0164, 0.644, 0.7384], ["Si", 0.1999, 0.4274, 0.8109], ["O", 0.9751, 0.9474, 0.5463], ["O", 0.2112, 0.3343, 0.554], ["Hf", 0.0062, 0.3926, 0.6614], ["O", 0.143, 0.6117, 0.9906], ["O", 0.9335, 0.237, 0.6797], ["Si", 0.1743, 0.272, 0.5984], ["Si", 0.9688, 0.7973, 0.5475], ["O", 0.0793, 0.1562, 0.534], ["Si", 0.1584, 0.825, 0.8964], ["O", 0.8638, 0.7696, 0.8881], ["O", 0.0814, 0.5125, 0.8016], ["O", 0.3789, 0.8823, 0.991], ["O", 0.69, 0.7249, 0.4595], ["O", 0.6282, 0.1662, 0.5481], ["O", 0.2741, 0.5025, 0.9398], ["Si", 0.3161, 0.0918, 0.701], ["Si", 0.9373, 0.6152, 0.6109], ["O", 0.8918, 0.057, 0.9023], ["Si", 0.3049, 0.4126, 0.9008], ["O", 0.1054, 0.7858, 0.6786], ["O", 0.5961, 0.1125, 0.7603], ["O", 0.5161, 0.8616, 0.7513], ["O", 0.0176, 0.1543, 0.7565], ["Si", 0.0636, 0.0215, 0.5141], ["O", 0.9375, 0.714, 0.9639], ["O", 0.4866, 0.7827, 0.5202], ["O", 0.1509, 0.5535, 0.6757], ["O", 0.2475, 0.1441, 0.6044], ["O", 0.6591, 0.0907, 0.8777], ["O", 0.8245, 0.2816, 0.4623], ["Si", 0.4107, 0.713, 0.5553], ["Hf", 0.9392, 0.8601, 0.8391], ["Si", 0.7111, 0.4883, 0.6166], ["O", 0.4827, 0.2035, 0.9576], ["O", 0.4552, 0.0296, 0.5773], ["O", 0.244, 0.2258, 0.4759], ["O", 0.9316, 0.6136, 0.6641], ["O", 0.1126, 0.6192, 0.4392], ["O", 0.7784, 0.1276, 0.633], ["O", 0.7018, 0.2323, 0.7035], ["Si", 0.6317, 0.2527, 0.7479], ["O", 0.0193, 0.4968, 0.604], ["Si", 0.4364, 0.75, 0.7298], ["O", 0.9007, 0.5256, 0.914], ["Si", 0.7499, 0.4357, 0.8065], ["O", 0.2892, 0.7864, 0.7335], ["O", 0.8454, 0.7417, 0.5312], ["Si", 0.5579, 0.2898, 0.5631], ["Si", 0.0515, 0.6555, 0.6907], ["Si", 0.4528, 0.765, 0.9043], ["O", 0.3059, 0.8025, 0.9011], ["O", 0.094, 0.928, 0.929], ["Si", 0.2123, 0.81, 0.5136], ["O", 0.6396, 0.1417, 0.4418], ["O", 0.7246, 0.3071, 0.7829], ["O", 0.4156, 0.0913, 0.8887], ["O", 0.861, 0.3424, 0.5388], ["Hf", 0.6703, 0.7514, 0.519], ["O", 0.6643, 0.369, 0.5881], ["O", 0.2143, 0.4329, 0.8611], ["O", 0.4673, 0.6129, 0.7484], ["O", 0.4124, 0.1145, 0.662], ["Si", 0.8007, 0.4259, 0.8963], ["O", 0.023, 0.1551, 0.9632]]}, "definitions": "The barrier for holes is the channel's valence edge less the insulator's, and that for electrons is the insulator's conduction edge less the channel's. By our own rule, the glass's valence edge passes over one filled level for every 20 anions, which in oxides usually puts it 0.2 to 0.7 eV under the highest, and with nitrogen can put it further. Its conduction edge passes over up to as many empty levels that are spread over fewer than ten atoms.", "run_times": ["r²SCAN and HSE06 on the channel's crystal in our DFT code (8 atoms): 26 s on 16 vCPUs (Intel Xeon).", "melt, quench and vibrations of the glass with PET-MAD, 6 runs (114 atoms): 2,569 to 2,647 s each on 4 vCPUs (AMD EPYC).", "r²SCAN relaxation of the glass in our DFT code, 6 runs (114 atoms): 123 to 323 s each on 16 vCPUs (AMD EPYC, Intel Xeon).", "levels of the glass in our DFT code, once with HSE06 and twice with dielectric-dependent PBE0, 6 runs (114 atoms): 223 to 369 s each on 16 vCPUs (AMD EPYC, Intel Xeon).", "melt and quench of the insulator on the channel with PET-MAD, 10 runs (230 atoms): 730 to 1,967 s each on 16 vCPUs (AMD EPYC, Intel Xeon).", "r²SCAN relaxation of the stack in our DFT code, 10 runs (230 atoms): 109 to 243 s each on 16 vCPUs (AMD EPYC, Intel Xeon)."]}